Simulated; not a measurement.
{"formula": "LaCoSn2", "space_group": "Cmcm", "property": "magnetic ground state among collinear orders", "method": {"name": "r²SCAN", "program": "dft", "known_error": "On metals of V to Ni other than oxides and halides in our tests, it told rightly whether a magnet has a net moment or is an antiferromagnet in 82 of 96, made strong magnets' net moments 14% too large on average, and gave moments to 13 of 22 that have no magnetic order. Its competing phases and elements may have used any of our builds. Put on one zero, their energies agreed within 0.13 meV per atom in nine of ten, but about one magnetic run in fifty ended in another state."}, "notes": ["The moments are spins alone, and a site's is that within a sphere whose radius is about 0.4 of its atom's shortest bond.", "A label such as La2 counts that element's sites, in the structure's order.", "The values with spin–orbit coupling rest on a further run, with no atom moved and the spins started along c. All the others leave it out.", "r²SCAN puts the magnetic metals Cr, Fe and Co too low in energy beside many of their compounds, so one that has been made can seem unstable, most of all where that element is among its competing phases.", "Plain r²SCAN's moments in the antiferromagnetic metals that we tested were about right where the measured ones are large, but 1 to 2 μB too high where those are about 2 μB or less. Plain r²SCAN also gives moments, small or large, to many metals that have no magnetic order."], "caution": "Some of these results are doubtful; see the notes after them.", "structure": {"cell": {"a": 4.561, "b": 17.299, "c": 9.504}, "sites": [["La", "4a", 0, 0, 0], ["La", "4c", 0, 0.2058, 0.25], ["Co", "8f", 0, 0.3552, 0.5031], ["Sn", "4c", 0, 0.4094, 0.25], ["Sn", "4c", 0, 0.5763, 0.25], ["Sn", "8f", 0, 0.1961, 0.5854]], "relaxed_in": "r²SCAN", "starting_structure": "a guess, made by putting other elements into another crystal's structure, and relaxing or resizing it with learned potentials"}, "values": {"magnetic_order": "antiferromagnetic", "kind_of_order_is_decided_in_this_method": true, "net_moment_μB_per_formula_unit": 0.0, "site_moments_μB": {"La2": [0.03, -0.03], "Co": [1.22, -1.22]}, "with_spin_orbit": {"sizes_of_spin_moments_μB": {"Co": 1.19}}, "without_it_on_the_same_k_points": {"sizes_of_spin_moments_μB": {"Co": 1.2}}, "list_of_orders": [{"order": "the ground state's order (spins opposed in half of the Co–Co pairs at 4.18 Å, none at 4.69 Å and all at 5.02 Å)", "energy_meV_per_magnetic_atom": -38}, {"order": "spins opposed in half of the Co–Co pairs at 4.18 Å, none at 4.69 Å and none at 5.02 Å", "energy_meV_per_magnetic_atom": -23}, {"order": "spins opposed in half of the Co–Co pairs at 4.18 Å, all at 4.69 Å and none at 5.02 Å (1.0 μB on Co)", "energy_meV_per_magnetic_atom": -20}, {"order": "spins opposed in half of the Co–Co pairs at 4.18 Å, all at 4.69 Å and all at 5.02 Å (0.9 μB on Co)", "energy_meV_per_magnetic_atom": -17.4}, {"order": "spins opposed in all of the Co–Co pairs at 4.18 Å, none at 4.69 Å and all at 5.02 Å (0.8 μB on Co)", "energy_meV_per_magnetic_atom": -9.2}, {"order": "parallel spins (0.3 μB on Co)", "energy_meV_per_magnetic_atom": 0}]}, "ground_state": {"method": "r²SCAN", "program": "dft", "energy_above_hull_meV_per_atom": 86}, "notes_on_the_results": {"notes": ["By their coarse meshes of k-points, the list's energies can be several meV off.", "Another structure of this formula, one built by analogy with a form of LaNiSn₂, in space group Cmcm too but with its atoms arranged differently, lies 61 meV per atom below the crystal.", "Spins are opposed in half of the Co–Co pairs at 4.29 Å and in all at 4.56 Å. The spins form (110) layers 1.3 to 3.1 Å apart, two up and two down.", "This is the lowest state found from 15 collinear starts. The list's distances and energies, per Co, are from rougher runs with fewer k-points, on the structure relaxed from parallel spins. With the two compared states relaxed and with the full k-points, this state lies 52 meV per Co below parallel spins. The list leaves out further states, from −6.3 up.", "In its magnetic order, a distortion shifts atoms by up to 0.03 Å, which is averaged out in the structure that is given."]}}